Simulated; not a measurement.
{"formula": "CePt2Sn", "space_group": "P6_3/mmc", "property": "orbital make-up of the electronic states", "method": {"name": "r²SCAN, with Löwdin's projections of the states", "program": "our DFT code", "known_error": "In our tests on 61 crystals, our DFT code and VASP agreed within 0.05 eV on a centre and 1 point on a share nine times in ten, but another choice of orbitals often changes a share by 10 to 60% of itself, and typically moves a centre by 0.1 eV, or by 0.3 for an early metal's d and 0.7 for a metal's p."}, "notes": ["Our DFT code projects the states on free atoms' orbitals, made orthogonal by Löwdin's method, and our own script averages over energy, so counts and shares are approximate.", "A shell's centre is the mean energy of the middle 80% of its filled states, over all its element's atoms, and its marks are the means around their 10% and 90% points. Its count includes its share of the bonds, so a formally empty shell has one too.", "Energies are from the Fermi level, and states are counted down to −12 eV, or −17 for Ce 5d, Sn 5s and Sn 5p. A shell may have gaps between its marks, so its centre is a mean and needn't be a level. Weight in a distant band can pull a mark far out, and the centre too.", "Densities of states are of both spins, and are converged to about 5%, except beside narrow peaks and in dips. Those at the Fermi level are averaged over about 0.1 eV, so beside a steep edge they take in its tail.", "The rest of the states lies in shells that aren't named, such as most elements' outer s, or in no orbital, as between the atoms. Most metals' empty p shells aren't projected on, so their neighbours' counts and shares take in part of that weight.", "The d shell of Ce is wide enough to take in part of the neighbours' states, so its weight in the filled states and at the Fermi level can be too high.", "These states are calculated without spin–orbit coupling, which would split Ce 4f, Pt 5d and Sn 5p.", "The remaining notes are on the crystal's structure and ground state.", "r²SCAN leaves the 4f electron of trivalent Ce at the Fermi level, which can make an insulator a metal. A partly filled 4f shell has several states in r²SCAN, and a calculation can end in one that is up to 0.1 eV per atom above the lowest.", "r²SCAN can give a metal moments that are too large, or that the real one lacks, and can choose the wrong order."], "caution": "The crystal's structure or ground state is in some doubt; see the notes after the results.", "structure": {"cell": {"a": 4.588, "c": 9.316}, "sites": [["Ce", "2c", "1/3", "2/3", 0.25], ["Pt", "4f", "1/3", "2/3", 0.5863], ["Sn", "2a", 0, 0, 0]], "relaxed_in": "r²SCAN", "starting_structure": "a calculated one from the Alexandria database"}, "values": {"filled_shells": {"Ce 5d": {"electrons_per_atom": 2.3, "centre_eV": -2.96, "lower_mark_eV": -6.6, "upper_mark_eV": -0.4}, "Ce 4f": {"electrons_per_atom": 1.1, "centre_eV": -0.53, "lower_mark_eV": -3.0, "upper_mark_eV": 0.0}, "Pt 5d": {"electrons_per_atom": 9.0, "centre_eV": -3.4, "lower_mark_eV": -5.0, "upper_mark_eV": -1.9}, "Sn 5s": {"electrons_per_atom": 1.4, "centre_eV": -8.07, "lower_mark_eV": -9.4, "upper_mark_eV": -2.1}, "Sn 5p": {"electrons_per_atom": 2.7, "centre_eV": -3.48, "lower_mark_eV": -6.0, "upper_mark_eV": -0.4}}, "states_at_the_fermi_level_per_eV_per_atom": 1.08, "mean_states_per_eV_per_atom_in_ranges_from_the_fermi_level": {"−1.5 to 0 eV": 0.62, "−0.3 to 0 eV": 1.03, "0 to 0.3 eV": 0.66, "0 to 1.5 eV": 1.96}, "shares_at_the_fermi_level_percent": {"Ce 4f": 58, "Ce 5d": 13, "Sn 5p": 12, "Pt 5d": 10, "Sn 5s": 1, "the rest": 7}, "states_at_the_fermi_level_per_eV_per_atom_of_its_element": {"Ce 5d": 0.56, "Ce 4f": 2.5, "Pt 5d": 0.21, "Sn 5s": 0.03, "Sn 5p": 0.52}}, "ground_state": {"method": "r²SCAN", "program": "our DFT code", "energy_above_hull_meV_per_atom": 11, "magnetic_order": "antiferromagnetic", "kind_of_order_is_decided_in_this_method": false}, "notes_on_the_results": {"notes": ["Within 1.5 eV of the Fermi level the density of states, per eV and atom and averaged over about 0.1 eV, is highest (6.80) at +1.45 eV. Within 1.5 eV of the Fermi level it is lowest (0.42) at −0.80 eV.", "The remaining notes are on the crystal's structure and ground state.", "The magnetic order is undecided, since the lowest states are too close to rank with confidence."]}, "run_times": {"this_property": ["Our DFT code, r²SCAN single point with density of states (16 atoms, 243 k-points, 1,156-point k-mesh for the density of states, spin-polarised): 95 s on 16 vCPUs (AMD EPYC)."]}}